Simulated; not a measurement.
{"formula": "W10O29", "space_group": "P2/m", "property": "relaxed structure and ground state", "method": {"name": "PBE+D3", "program": "dft", "in_general": "The crystal is relaxed with density functional theory in a plane-wave PAW code, using PBE+D3, with spin. That is PBE, a GGA functional, with the D3(BJ) correction for dispersion forces. DFT starts from a learned potential's guess (PET-MAD or PET-OMat) where that lies near the starting structure, and from the starting structure too where the guess goes far. A few collinear magnetic orders are tried wherever a moment survives, and the relaxation keeps the starting symmetry unless such an order lowers it. All this is at 0 K, for perfectly ordered crystals, without zero-point energy, spin–orbit coupling or a Hubbard U."}, "caution": "Some of these results are doubtful; see the notes after them.", "structure": {"cell": {"a": 12.23, "b": 3.795, "c": 23.958, "beta": 94.63}, "sites": [["W", "2m", 0.0107, 0, 0.8261], ["W", "2m", 0.1127, 0, 0.3277], ["W", "2m", 0.1436, 0, 0.9744], ["W", "2m", 0.1765, 0, 0.6184], ["W", "2m", 0.2364, 0, 0.4856], ["W", "2m", 0.2768, 0, 0.122], ["W", "2m", 0.3018, 0, 0.7754], ["W", "2m", 0.4028, 0, 0.2741], ["W", "2m", 0.4333, 0, 0.9264], ["W", "2m", 0.475, 0, 0.5679], ["O", "1a", 0, 0, 0], ["O", "1d", 0.5, 0, 0], ["O", "2m", 0.038, 0, 0.6372], ["O", "2m", 0.0491, 0, 0.2581], ["O", "2m", 0.0793, 0, 0.8966], ["O", "2m", 0.1265, 0, 0.5315], ["O", "2m", 0.1283, 0, 0.1524], ["O", "2m", 0.1616, 0, 0.7931], ["O", "2m", 0.1729, 0, 0.4167], ["O", "2m", 0.2105, 0, 0.0503], ["O", "2m", 0.2495, 0, 0.6858], ["O", "2m", 0.2533, 0, 0.3112], ["O", "2m", 0.2903, 0, 0.9488], ["O", "2m", 0.3228, 0, 0.5741], ["O", "2m", 0.336, 0, 0.2052], ["O", "2m", 0.3678, 0, 0.8452], ["O", "2m", 0.402, 0, 0.4792], ["O", "2m", 0.4193, 0, 0.1017], ["O", "2m", 0.4579, 0, 0.7433], ["O", "2m", 0.4657, 0, 0.3628], ["O", "2n", 0.0168, 0.5, 0.819], ["O", "2n", 0.1057, 0.5, 0.3379], ["O", "2n", 0.1444, 0.5, 0.9736], ["O", "2n", 0.1839, 0.5, 0.6093], ["O", "2n", 0.2549, 0.5, 0.4886], ["O", "2n", 0.2733, 0.5, 0.1274], ["O", "2n", 0.309, 0.5, 0.7658], ["O", "2n", 0.3957, 0.5, 0.2848], ["O", "2n", 0.4354, 0.5, 0.9232], ["O", "2n", 0.4744, 0.5, 0.5619]], "relaxed_in": "PBE+D3", "starting_structure": "a measured one from the Crystallography Open Database", "before_relaxation": {"space_group": "P2/m", "cell": {"a": 12.1, "b": 3.78, "c": 23.4, "beta": 95}, "sites": [["W", "2m", 0.019, 0, 0.822], ["W", "2m", 0.11, 0, 0.331], ["W", "2m", 0.147, 0, 0.974], ["W", "2m", 0.178, 0, 0.618], ["W", "2m", 0.24, 0, 0.483], ["W", "2m", 0.273, 0, 0.128], ["W", "2m", 0.308, 0, 0.771], ["W", "2m", 0.403, 0, 0.28], ["W", "2m", 0.437, 0, 0.923], ["W", "2m", 0.47, 0, 0.568], ["O", "1a", 0, 0, 0], ["O", "1d", 0.5, 0, 0], ["O", "2m", 0.034, 0, 0.643], ["O", "2m", 0.046, 0, 0.255], ["O", "2m", 0.083, 0, 0.898], ["O", "2m", 0.105, 0, 0.525], ["O", "2m", 0.127, 0, 0.153], ["O", "2m", 0.163, 0, 0.796], ["O", "2m", 0.175, 0, 0.407], ["O", "2m", 0.21, 0, 0.051], ["O", "2m", 0.243, 0, 0.694], ["O", "2m", 0.257, 0, 0.306], ["O", "2m", 0.292, 0, 0.948], ["O", "2m", 0.313, 0, 0.578], ["O", "2m", 0.338, 0, 0.204], ["O", "2m", 0.372, 0, 0.847], ["O", "2m", 0.4, 0, 0.474], ["O", "2m", 0.418, 0, 0.103], ["O", "2m", 0.452, 0, 0.745], ["O", "2m", 0.467, 0, 0.356], ["O", "2n", 0.019, 0.5, 0.822], ["O", "2n", 0.11, 0.5, 0.331], ["O", "2n", 0.147, 0.5, 0.974], ["O", "2n", 0.178, 0.5, 0.618], ["O", "2n", 0.24, 0.5, 0.483], ["O", "2n", 0.273, 0.5, 0.128], ["O", "2n", 0.308, 0.5, 0.771], ["O", "2n", 0.403, 0.5, 0.28], ["O", "2n", 0.437, 0.5, 0.923], ["O", "2n", 0.47, 0.5, 0.568]]}}, "values": {"volume_Å3_per_atom": 14.21, "density_g_per_cm3": 6.9, "formation_energy_eV_per_atom": -2.144, "band_gap_eV": 0.0, "magnetic_order": "none"}, "measured": ["Measured at an unlisted temperature: a = 12.100 Å, b = 3.780 Å, c = 23.400 Å and β = 95.00° (Arkiv foer Kemi 1, 513, 1949; COD 1538317). The relaxed volume is 4.0% larger. In the measured cell, the relaxed fractional coordinates put every atom within 0.29 Å of its measured place. One W atom's nearest neighbours in the measured crystal include O at 1.88 Å, and in the relaxed one those two lie 2.20 Å apart."], "notes_on_the_results": {"notes": ["Relaxed W₁₀O₂₉: space group P2/m, 78 atoms in the primitive cell, 14.21 Å³ per atom, 6.90 g/cm³", "Neighbours: W1, W2, W4, W6, W8 and W9 have 6 O at 1.78 to 2.20 Å [WO₆ octahedron, uneven bonds, angles 73 to 101°]. W3 has 6 O at 1.90 to 1.96 Å [WO₆ octahedron]. W5 and W10 have 6 O (5 at 1.76 to 2.04 and 1 at 2.24 to 2.29 Å) [WO₆ octahedron, uneven bonds, angles 72 to 107°]. W7 has 6 O at 1.80 to 2.19 Å [WO₆ octahedron, uneven bonds, angles 81 to 98°]. O1, O2, O5, O7, O10, O13, O18, O21, O22, O23, O24, O25, O26, O27, O28, O29 and O30 have 2 W at 1.82 to 2.01 Å (163 to 180° apart). O3, O4, O8, O9, O11, O12, O15, O16, O19 and O20 have 2 W (1 at 1.76 to 1.80 and 1 at 2.04 to 2.20 Å) (167 to 176° apart). O6 has 2 W at 1.80 and 2.12 Å (115° apart). O14 has 3 W (1 at 1.88, 1 at 2.15 and 1 at 2.29 Å). O17 has 3 W (1 at 1.95, 1 at 2.04 and 1 at 2.24 Å). The shortest W–W distance is 3.32 Å.", "DFT ends in this structure from a learned potential's guess. From the starting structure it ends in a similar one, which isn't clearly lower.", "Formation energy: −2.144 eV per atom, from bcc W (space group Im-3m) and O₂ molecules.", "D3's coefficients for W aren't steady in this crystal. As its lengths go from 85% to 102%, their change moves D3's energy by 22 meV per atom, by the program s-dftd3. In our tests of HSE06+D3, crystals in which it moved by over 8 meV per atom typically came out 2% larger in volume than in r²SCAN+rVV10, and others 3% smaller. So this cell and its energy may be false.", "Magnetism: no moments. No lower state came from starting with parallel or opposed spins.", "Band gap (PBE+D3): none, so it is a metal. Its Fermi level lies about 0.7 eV above a gap of about 0.9 eV, with 4 electrons between them for every 78 atoms. The density of states at the Fermi level, averaged over about 0.1 eV, is 0.10 per eV per atom."], "on_the_method": {"caveats": ["D3's coefficients for W aren't steady in this crystal. As its lengths go from 85% to 102%, their change moves D3's energy by 22 meV per atom, by the program s-dftd3. In our tests of HSE06+D3, crystals in which it moved by over 8 meV per atom typically came out 2% larger in volume than in r²SCAN+rVV10, and others 3% smaller. So this cell and its energy may be false.", "D3's coefficients change steeply with this crystal's size, which may have given it a false cell, energy, modulus or magnetic order."]}}, "run_times": {"this_calculation": ["The learned potential PET-MAD, first guess at the structure, which DFT may not use (78 atoms): 38 s on 4 vCPUs (AMD EPYC).", "PBE+D3 single point, 56 runs: from 11 s (78 atoms, 16 k-points, light settings) to 3.1 min (78 atoms, 16 k-points, spin-polarised, light settings) on 16 vCPUs, summing to 42 min.", "PBE+D3 relaxation, 3 runs (78 atoms): from 37 s (21 k-points, 9 steps) to 80 s (42 k-points, 10 steps) on 16 vCPUs (AMD EPYC), summing to 2.9 min.", "PBE+D3 single point with band energies (78 atoms, 48 k-points, bands at 98 k-points): 91 s on 16 vCPUs (AMD EPYC).", "s-dftd3, D3 dispersion energies at several volumes (78 atoms): 1 s on 4 vCPUs (AMD EPYC).", "Together these used 12 vCPU-hours."]}}